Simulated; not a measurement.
{"formula": "Y2SiO4(CO3)", "space_group": "P-1", "property": "pair of antisites", "of": {"defect": "Si and Y on each other's sites", "ends_as": "another defect, in which an exchanged atom lies far from the site that it was given", "charge": 0}, "method": {"name": "r²SCAN supercell, relaxed in a fixed cell", "program": "dft", "known_error": "It wasn't checked against measurement; in our tests larger cells changed it by up to 0.52 eV, and may change it by more where the two atoms aren't neighbours or leave their sites."}, "notes": ["Two nearby atoms of unlike elements, from among Si and Y, were exchanged in a supercell of 110 atoms that repeats every 10.2 Å, and all atoms were relaxed in the fixed cell.", "Only the neutral defect was calculated, though in a crystal with a gap a charged one may cost less.", "An element's sites are numbered in the order in which the structure lists them.", "The remaining notes are on the crystal's structure and ground state.", "The gap in r²SCAN is typically 20 to 30% too narrow, by our tests."], "caution": "Some of these results are doubtful; see the notes after them.", "values": {"energy_to_exchange_two_nearby_atoms_eV": 6.44}, "structure": {"cell": {"a": 6.464, "b": 6.579, "c": 6.654, "alpha": 95.62, "beta": 116.35, "gamma": 92.57}, "sites": [["Y", "2i", 0.2437, 0.3317, 0.3113], ["Y", "2i", 0.2489, 0.0858, 0.7983], ["Si", "2i", 0.2365, 0.842, 0.2587], ["C", "2i", 0.3054, 0.5891, 0.7666], ["O", "2i", 0.0204, 0.2483, 0.9377], ["O", "2i", 0.1567, 0.7159, 0.75], ["O", "2i", 0.1679, 0.0161, 0.4114], ["O", "2i", 0.2348, 0.4031, 0.6653], ["O", "2i", 0.3727, 0.6679, 0.4072], ["O", "2i", 0.3862, 0.9667, 0.1591], ["O", "2i", 0.4774, 0.3538, 0.122]], "relaxed_in": "r²SCAN", "starting_structure": "a measured one from the Crystallography Open Database"}, "ground_state": {"method": "r²SCAN", "program": "dft", "energy_above_hull_meV_per_atom": 0, "magnetic_order": "none"}, "notes_on_the_results": {"notes": ["The cheapest pair is Si–Y1 (3.41 Å), whose exchange takes 6.44 eV.", "The exchanged Si ends 1.0 Å from the site that it was given, so the energy is that of what the swap turns into, and not of a plain pair of antisites. The distances that shorten by 0.4 Å or more, to under 3.6 Å, are 1 O–Si from 2.25 to 1.53 Å, 3 O–Si from 2.36 to 1.67 Å, 2 O–Y from 3.48 to 2.67 Å, 1 Si–Y from 3.75 to 3.18 Å, 1 O–Y from 3.70 to 2.98 Å, 1 O–Y from 3.67 to 3.12 Å and 17 more, which may include new bonds. In all, 1 Si, 1 Y and 1 O move by 0.6 to 1.5 Å.", "The crystal's gap in r²SCAN is 5.58 eV, and the swap leaves 2.0 empty states in it, about 5.0 eV above the valence band. Further empty levels lie down to about 0.2 eV under the conduction band.", "A learned potential (PET-OMat) gave DFT its first guesses, and found no other low minimum by pushing the atoms around this pair, leaving aside any in which it goes back. Also relaxed: Si–Y1 (3.20 Å), 0.96 eV higher. Further pairs were relaxed only with that potential, which puts Si–Y2 (3.05 Å) and Si–Y1 (3.64 Å) higher, though it can misrank them."]}, "run_times": {"this_property": ["The learned potential PET-OMat, relaxations of a supercell with an antisite pair (110 atoms, 4 defect positions): 4.1 min on 16 vCPUs (AMD EPYC).", "r²SCAN relaxation in a fixed cell, 3 runs (110 atoms, 8 k-points): from 51 s (6 steps) to 57 s (9 steps) on 16 vCPUs (AMD EPYC), summing to 2.7 min.", "r²SCAN single point, 6 runs: from 9 s (22 atoms, 90 k-points) to 53 s (110 atoms, 8 k-points, spin-polarised) on 16 vCPUs (AMD EPYC), summing to 4.4 min.", "r²SCAN single point (22 atoms, 40 k-points): 12 s on 4 vCPUs (AMD EPYC).", "Together these used 3.0 vCPU-hours.", "Its runs, timed or not, include those on the perfect crystal."]}}